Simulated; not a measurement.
{"formula": "MoS2", "space_group": "P6_3/mmc", "property": "a dopant's or impurity's charge states, levels and formation energy", "of": {"defect": "Cr on Mo's site"}, "series": ["Guests on Mo's site in MoS2 (P6_3/mmc)", "Cr on Mo's site in different crystals"], "results": {"r²SCAN+rVV10": {"method": {"name": "r²SCAN+rVV10 supercell at one k-point, searched from several starting structures in PBEsol, corrected for its size, and set against HSE06's band edges, with the energies of the states that are stable or nearly so from a larger supercell of 114 atoms at four k-points", "program": "VASP 6.6.1 for the supercells and the alignment of the band edges, and our DFT code for the host's permittivities, gap in HSE06 and competing phases, with our own scripts for the search, the relaxations and the size correction", "known_error": "As it's run here, against 45 measured levels of 3d metals on a site (19 in Si or Ge), this method was 0.21 eV off on average, or 17% of the gap (101% at worst), and mostly too high, where guessing mid-gap is 24% off. Any that it didn't find in the gap (8) count as at its edge. That missed our pass mark, since it often mistook the change from one guest to another. As it's run here, 30 levels of 3d metals were 0.19 eV from measured ones on average, or 22% of their mean depth, and mostly too high. Any that it didn't find in the gap (1) count as at its edge. The tests of the method as it's run here weren't blind: the calculation, and our rules for which values count, were refined after results on those cases had been seen, though nothing was fitted to them. With earlier builds and no larger supercell, a blind test passed our mark on 28 levels of Ti to Cu, nearly all in tetrahedral semiconductors, whose depths were 0.18 eV from measured ones on average (21% of the mean depth), though both in gaps of over 3.5 eV were 0.8 eV too high. Formation energies were checked only for 8 interstitial 3d metals in Si, and were 0.43 eV (16%) from measured ones on average, and mostly too low.", "formation_energies": "They are VASP's, all raised by 0.05 eV, which is our DFT code's difference from it on single points at a charge of 0, each with its own elements. That is because VASP's PAW files here are lighter."}, "values": {"host_band_gap_in_HSE06_eV": 1.48, "stable_charges": [0, -1], "transition_levels": [{"charges": "0/-1", "above_valence_band_eV": 1.05, "below_conduction_band_eV": 0.42}], "formation_energy_with_fermi_level_at_valence_band_top_eV": {"0": 0.84, "-1": 1.9, "-2": 3.59}, "formation_energy_with_fermi_level_in_mid_gap_eV": 0.84, "growth_for_these_energies": {"favours_the_defect": "most", "chemical_potentials_from_elements_at_0_K_eV": {"Cr": -2.66, "Mo": -2.97}, "in_equilibrium_with": ["elemental S", "solid Cr₂S₃ from the Materials Project"]}, "unpaired_electrons": {"0": 0, "-1": 1}}, "bader_charges": {"method": "Bader's partition of r²SCAN+rVV10's density in our DFT code, on VASP's structures and spins, in units of e. They are usually much smaller than formal charges.", "by_the_cell's_charge": {"0": {"guest": 1.2, "atom_that_it_replaces": 1.32, "nearest_neighbours": [{"element": "S", "count": 6, "mean_charge": -0.65, "in_the_perfect_crystal": -0.66}]}, "−1": {"guest": 1.24, "atom_that_it_replaces": 1.32, "nearest_neighbours": [{"element": "S", "count": 6, "mean_charge": -0.7, "in_the_perfect_crystal": -0.66}]}}}, "second_code": {"method": "Our DFT code repeated the stable states in r²SCAN+rVV10 as single points on VASP's structures and spins, with its own PAW files and its own energies of the elements. It then searched each for a lower electronic state, with the spin free and the atoms held. The structures, the band edges, any change in a larger supercell and any hydrogen-like estimate are taken from the first calculation, so those aren't checked.", "levels_above_valence_band": {"(0/−1)": {"VASP_eV": 1.05, "dft_eV": 1.02, "difference_as_percent_of_the_gap": -2.1}}, "formation_energy_from_the_elements_in_mid_gap": {"VASP_eV": 1.11, "dft_eV": 1.16, "difference_as_percent": 4.1}, "search_by_charge": {"0": "It found no state more than 0.05 eV lower.", "−1": "It found no state more than 0.05 eV lower."}}, "g0w0": {"method": "Our DFT code ran G₀W₀ from r²SCAN, without spin–orbit coupling, on the host's own cell, with a k-mesh of 5×5×2, and on the defect's closed shells, with the supercell's 54 sites and one k-point. A closed shell's quasiparticle gives the level with the atoms held, and our own code corrects that for the cell's size, taking its charge as a point. It also adds the change that treating the layers as dielectric slabs makes to r²SCAN+rVV10's level in that cell. VASP's energy of the relaxation that follows is added where an electron leaves, and subtracted where one arrives. A level that takes several electrons at once is the mean of its steps. These levels weren't converged in the cell's size or checked against measurements, and a d or f level can depend strongly on the functional from which G₀W₀ starts.", "host's_gap_eV": 1.41, "levels": {"(0/−1)": {"r²SCAN+rVV10's_level_as_percent_of_HSE06's_gap": 71, "G₀W₀'s_level_above_its_valence_band_eV": 1.15, "as_percent_of_its_gap": 82, "steps": [{"from_charge": 0, "to_charge": -1, "G₀W₀'s_level_with_the_atoms_held_eV": 1.2, "r²SCAN+rVV10's_relaxation_energy_eV": 0.1, "change_in_a_larger_supercell_eV": 0.05}]}}}}, "HSE06": {"method": {"name": "HSE06 supercell at one k-point, with the atoms relaxed from where r²SCAN+rVV10 left them after a search in PBEsol, and corrected for its size, with r²SCAN+rVV10's changes of energy in a larger supercell of 114 atoms at four k-points", "program": "Our DFT code, after the semilocal runs in VASP 6.6.1, with our own scripts for the search, the relaxations and the size correction", "known_error": "As it's run here, against 45 measured levels of 3d metals on a site (19 in Si or Ge), this method was 0.18 eV off on average, or 16% of the gap (101% at worst), where guessing mid-gap is 24% off. Any that it didn't find in the gap (7) count as at its edge. That missed our pass mark, since it often mistook the change from one guest to another. As it's run here, 30 levels of 3d metals were 0.18 eV from measured ones on average, or 21% of their mean depth. Any that it didn't find in the gap (5) count as at its edge. The tests of the method as it's run here weren't blind: the calculation, and our rules for which values count, were refined after results on those cases had been seen, though nothing was fitted to them."}, "values": {"host_band_gap_eV": 1.35, "stable_charges": [0, -1, -2], "transition_levels": [{"charges": "0/-1", "above_valence_band_eV": 0.76, "below_conduction_band_eV": 0.59}, {"charges": "-1/-2", "above_valence_band_eV": 1.19, "below_conduction_band_eV": 0.16}], "capture_of_a_carrier": {"check_of_the_relaxation_energy": {"method": "r²SCAN+rVV10 in VASP, on its own structures, corrected for each cell's size", "in_the_first_supercell_at_one_k_point_eV": 0.15, "in_114_atoms_with_four_k_points_eV": 0.19}, "charge_before": -1, "captures": "hole", "zero_phonon_line_eV": 0.76, "relaxation_energy_eV": 0.15, "mean_phonon_energy_meV": 28, "huang_rhys_factor": 5.3, "classical_barrier_to_nonradiative_capture_eV": 0.64, "emission_peak_if_radiative_eV": 0.61, "emission_width_at_300_K_eV": 0.21}}}, "DD-RSH-CAM": {"method": {"name": "DD-RSH-CAM supercell at one k-point, with the atoms relaxed from where r²SCAN+rVV10 left them after a search in PBEsol, and corrected for its size, with r²SCAN+rVV10's changes of energy in a larger supercell of 114 atoms at four k-points", "program": "Our DFT code, after the semilocal runs in VASP 6.6.1, with our own scripts for the search, the relaxations and the size correction", "known_error": "As it's run here, against 42 measured levels of 3d metals on a site (19 in Si or Ge), this method was 0.23 eV off on average, or 19% of the gap (89% at worst), where guessing mid-gap is 24% off. Any that it didn't find in the gap (7) count as at its edge. That missed our pass mark, since it often mistook the change from one guest to another. It gave no value for 3 more. As it's run here, 27 levels of 3d metals were 0.44 eV from measured ones on average, or 51% of their mean depth. We count that as a miss. Any that it didn't find in the gap (7) count as at its edge. It gave no value for 3 more, which may be the harder ones. The tests of the method as it's run here weren't blind: the calculation, and our rules for which values count, were refined after results on those cases had been seen, though nothing was fitted to them."}, "values": {"host_band_gap_eV": 1.38, "stable_charges": [0, -1, -2], "transition_levels": [{"charges": "0/-1", "above_valence_band_eV": 0.69, "below_conduction_band_eV": 0.68}, {"charges": "-1/-2", "above_valence_band_eV": 1.07, "below_conduction_band_eV": 0.31}], "capture_of_a_carrier": {"check_of_the_relaxation_energy": {"method": "r²SCAN+rVV10 in VASP, on its own structures, corrected for each cell's size", "in_the_first_supercell_at_one_k_point_eV": 0.15, "in_114_atoms_with_four_k_points_eV": 0.19}, "charge_before": -1, "captures": "hole", "zero_phonon_line_eV": 0.69, "relaxation_energy_eV": 0.12, "mean_phonon_energy_meV": 27, "huang_rhys_factor": 4.4, "classical_barrier_to_nonradiative_capture_eV": 0.7, "emission_peak_if_radiative_eV": 0.58, "emission_width_at_300_K_eV": 0.19}}}}, "formation_energy_from_the_elements_in_mid_gap": {"about": "The guest comes from its element at 0 K, and any atom that it replaces returns to its own, so no compound limits their chemical potentials. The Fermi level is in the middle of HSE06's gap, and each method has its own lowest charge there. The elements have r²SCAN's structures and magnetic orders in each method, but for weak moments and moves worth under 0.05 eV, and any change that r²SCAN found in a larger supercell is added in each. Unless it's noted otherwise, the r²SCAN and rev-vdW-DF2 values are VASP's, shifted by our DFT code's difference from it on single points in r²SCAN. The HSE06 value comes from the same code and supercells as its levels, with no dispersion forces. The rev-vdW-DF2 value comes from single points in VASP on r²SCAN's structures and spins, at each charge within 0.5 eV of the lowest in r²SCAN. HSE06's and rev-vdW-DF2's formation energies haven't been checked against measurements. HSE06's value rests on elemental Cr and Mo, and a hybrid is poorly suited to a magnetic metal.", "r²SCAN+rVV10": {"program": "VASP, shifted towards our DFT code", "charge": 0, "energy_eV": 1.16}, "HSE06": {"program": "our DFT code", "charge": 0, "energy_eV": 1.73, "by_charge_with_fermi_level_at_valence_band_top_eV": {"0": 1.73, "−1": 2.49, "−2": 3.68}}, "rev-vdW-DF2": {"program": "VASP, shifted towards our DFT code", "charge": 0, "energy_eV": 0.71}, "agreement": {"on_the_sign": "they agree", "spread_eV": 1.02, "spread_as_percent_of_the_mean_size": 85}}, "explaining_quantities": {"about": "These are for the first supercell, and the charges that came out stable, except those whose energy is only an estimate. Each functional relaxes from the last one's structure, and stops once it's predicted to gain under 8 meV more (16 in r²SCAN, after its first step), so distances may be a few hundredths of an Å off its own minimum, or still the last one's. One k-point can split bonds that should be equal, by as much as 6% for a soft centre in a narrow gap, and so a splitting of that size doesn't show a real distortion. A guest's move off its site may be false too. Orbitals are Kohn–Sham ones at the supercell's one k-point, which misses the band edges, and count from that functional's own valence-band top with no correction for the cell's charge, so they aren't transition levels. The nearest atoms needn't all be bonded.", "host_band_edges_on_r²SCAN+rVV10's_structure_with_the_mean_potentials_aligned": {"r²SCAN+rVV10": {"valence_band_top_eV": 0.0, "conduction_band_bottom_eV": 1.02}, "HSE06": {"valence_band_top_eV": -0.29, "conduction_band_bottom_eV": 1.19}}, "host_static_permittivity_in_r²SCAN_principal_values": [5.8, 14.8, 14.8], "r²SCAN+rVV10": {"moments_and_shares": "within VASP's atomic spheres", "nearest_atoms_of_the_replaced_atom_Å": {"S": [2.4, 2.4, 2.4, 2.4, 2.4, 2.41]}, "by_charge": {"0": {"no_atom_moved_in_this_functional": true, "nearest_atoms_Å": {"S": [2.31, 2.32, 2.32, 2.33, 2.33, 2.33]}, "guest_off_its_site_Å": 0.0, "largest_move_of_a_host_atom_Å": 0.08, "the_cell's_moment_μB": 0, "highest_filled_orbital": {"eV": -0.32, "percent_on_the_guest": 7}, "lowest_empty_orbital": {"eV": 0.91, "percent_on_the_guest": 44}}, "-1": {"no_atom_moved_in_this_functional": true, "nearest_atoms_Å": {"S": [2.3, 2.31, 2.34, 2.34, 2.35, 2.35]}, "guest_off_its_site_Å": 0.11, "largest_move_of_a_host_atom_Å": 0.11, "the_cell's_moment_μB": 1, "moment_on_the_guest_μB": 1.48, "highest_filled_orbital": {"eV": 0.72, "percent_on_the_guest": 28}, "lowest_empty_orbital": {"eV": 1.2, "percent_on_the_guest": 26}}}}, "HSE06": {"moments_and_shares": "Hirshfeld's and Voronoi's, in our DFT code", "nearest_atoms_of_the_replaced_atom_Å": {"S": [2.39, 2.39, 2.39, 2.39, 2.39, 2.39]}, "by_charge": {"0": {"nearest_atoms_Å": {"S": [2.32, 2.32, 2.32, 2.33, 2.33, 2.33]}, "guest_off_its_site_Å": 0.01, "largest_move_of_a_host_atom_Å": 0.07, "the_cell's_moment_μB": 0, "moment_on_the_guest_μB": 1.92, "highest_filled_orbital": {"eV": -0.35, "percent_on_the_guest": 2}, "lowest_empty_orbital": {"eV": 0.95, "percent_on_the_guest": 14}}, "-1": {"nearest_atoms_Å": {"S": [2.3, 2.3, 2.33, 2.33, 2.34, 2.34]}, "guest_off_its_site_Å": 0.13, "largest_move_of_a_host_atom_Å": 0.11, "the_cell's_moment_μB": 1, "moment_on_the_guest_μB": 2.02, "highest_filled_orbital": {"eV": 0.43, "percent_on_the_guest": 12}, "lowest_empty_orbital": {"eV": 1.53, "percent_on_the_guest": 15}}, "-2": {"nearest_atoms_Å": {"S": [2.32, 2.32, 2.33, 2.33, 2.34, 2.35]}, "guest_off_its_site_Å": 0.12, "largest_move_of_a_host_atom_Å": 0.11, "the_cell's_moment_μB": 2, "moment_on_the_guest_μB": 2.15, "highest_filled_orbital": {"eV": 1.12, "percent_on_the_guest": 12}, "lowest_empty_orbital": {"eV": 1.51, "percent_on_the_guest": 0}}}}, "DD-RSH-CAM": {"moments_and_shares": "Hirshfeld's and Voronoi's, in our DFT code", "nearest_atoms_of_the_replaced_atom_Å": {"S": [2.39, 2.39, 2.39, 2.39, 2.39, 2.39]}, "by_charge": {"0": {"nearest_atoms_Å": {"S": [2.35, 2.35, 2.36, 2.36, 2.37, 2.37]}, "guest_off_its_site_Å": 0.01, "largest_move_of_a_host_atom_Å": 0.04, "the_cell's_moment_μB": 0, "moment_on_the_guest_μB": 2.54, "highest_filled_orbital": {"eV": -0.35, "percent_on_the_guest": 2}, "lowest_empty_orbital": {"eV": 0.86, "percent_on_the_guest": 9}}, "-1": {"nearest_atoms_Å": {"S": [2.35, 2.35, 2.36, 2.36, 2.37, 2.37]}, "guest_off_its_site_Å": 0.11, "largest_move_of_a_host_atom_Å": 0.07, "the_cell's_moment_μB": 1, "moment_on_the_guest_μB": 2.56, "highest_filled_orbital": {"eV": 0.38, "percent_on_the_guest": 8}, "lowest_empty_orbital": {"eV": 1.4, "percent_on_the_guest": 8}}, "-2": {"nearest_atoms_Å": {"S": [2.34, 2.35, 2.35, 2.35, 2.37, 2.37]}, "guest_off_its_site_Å": 0.11, "largest_move_of_a_host_atom_Å": 0.1, "the_cell's_moment_μB": 2, "moment_on_the_guest_μB": 2.59, "highest_filled_orbital": {"eV": 0.96, "percent_on_the_guest": 7}, "lowest_empty_orbital": {"eV": 1.53, "percent_on_the_guest": 0}}}}}, "structure": {"host": {"relaxed_in": "r²SCAN+rVV10", "relaxed_by": "our DFT code", "cell": {"a": 3.173, "c": 12.436}, "sites": [["Mo", "2c", "1/3", "2/3", 0.25], ["S", "4f", "1/3", "2/3", 0.6249]], "starting_structure": "a measured one from the Crystallography Open Database"}, "defect_in_r²SCAN+rVV10": {"supercell_vectors_Å": [[9.52, 0.0, 0.0], [4.76, 8.244, 0.0], [0.0, 0.0, 12.436]], "the_16_nearest_atoms_from_the_guest_by_charge_Å": {"0": [["S", -1.52, -0.88, -1.51], ["S", -1.52, -0.88, 1.51], ["S", 1.53, -0.88, -1.51], ["S", 0.0, 1.77, -1.51], ["S", 1.54, -0.89, 1.51], ["S", 0.0, 1.78, 1.51], ["Mo", 3.17, 0.0, 0.0], ["Mo", 1.58, 2.74, 0.0], ["Mo", -3.17, 0.01, 0.0], ["Mo", -1.58, -2.75, 0.0], ["Mo", -1.59, 2.74, 0.0], ["Mo", 1.58, -2.75, 0.0], ["S", 0.0, -3.65, -1.56], ["S", -3.16, 1.83, -1.56], ["S", 0.01, -3.66, 1.55], ["S", -3.17, 1.84, 1.55]], "-1": [["S", 0.01, 1.72, 1.54], ["S", 0.01, 1.72, -1.54], ["S", -1.49, -1.0, 1.49], ["S", -1.5, -1.0, -1.49], ["S", 1.51, -1.0, -1.49], ["S", 1.51, -1.0, 1.5], ["Mo", -1.57, 2.65, 0.0], ["Mo", 1.58, 2.65, 0.0], ["Mo", 3.16, -0.12, 0.0], ["Mo", -3.16, -0.11, 0.0], ["Mo", -1.57, -2.91, 0.0], ["Mo", 1.57, -2.91, 0.0], ["S", -3.15, 1.72, 1.55], ["S", -3.15, 1.71, -1.55], ["S", 3.17, 1.71, 1.55], ["S", 3.17, 1.71, -1.55]]}}}, "notes": {"on all the methods": ["Charges from +2 to −2 were calculated, in a supercell of 54 atoms whose images lie 9.5 Å apart. There, at one mean-value k-point, away from Γ, VASP relaxed 46 defect structures with PBEsol, and then, with r²SCAN+rVV10, the best at each charge that the defect held. A relaxation stops, often at its first step in the second functional, once it is predicted to gain under 4 meV more in the first or 8 meV in the second (16 after its first step), and that gain is counted. One that runs out of steps may have up to 50 meV left. The size correction (after Kumagai and Oba) uses a static permittivity of 5.8 to 14.8 by axis. That correction takes the crystal as uniform, and served for the search's comparisons of sites, structures and spins in PBEsol and r²SCAN+rVV10, and for relaxation energies. For the formation energies and levels it was then replaced, in each functional and supercell, by a like correction for a Gaussian charge in a stack of dielectric slabs, one for each layer, with 0.7 Å of vacuum between them and the same overall permittivities. That includes a dipole across the nearest gap between layers, whose size was matched to the far atoms' potentials. None of the tests against measurements used the slabs. Of the structures in PBEsol, 20 began from random distortions, at charges of 0, −1 and −2, and eight of these came to no usable end. Where PBEsol left other forms near the best there, the lowest few were relaxed in r²SCAN+rVV10 too. That stage found no clearly lower state that is counted.", "Only the nearest neighbours are listed, so longer bonds may be left out.", "Every value leaves out spin–orbit coupling, which in r²SCAN+rVV10 hardly changes the host's gap.", "The host was relaxed with its symmetry kept. On a coarser k-mesh that both codes took, VASP's gap with the supercell's PAW files differs from our DFT code's in HSE06 by +0.013 eV (+0.9%), and in DD-RSH-CAM by +0.011 eV (+0.7%).", "DD-RSH-CAM's share of exact exchange comes from the electronic permittivity in r²SCAN, and wasn't made self-consistent. Fitted to the screening in the random-phase approximation on r²SCAN's bands, its inverse range is 1.39 Å⁻¹.", "The search can still miss a lower structure. In 91 settled defects of a random sample, twelve further random starting structures at each charge that they held lowered the least energy at some Fermi level by over 0.1 eV in 11, in r²SCAN's first supercell. The median of those falls was 0.4 eV (17% of the gap), and the largest 1.9 eV. Counting unstable charges too, 27 of 424 states fell by over 0.1 eV. This record's values include no such further random structures.", "To scale any error here, 0.1 eV is 6.8% of this crystal's gap in HSE06. The tests and other runs of ours that the methods' notes cite mostly used earlier builds of the programs."], "on r²SCAN+rVV10": ["Aligned by the mean electrostatic potential, HSE06's valence-band top lies 0.29 eV below r²SCAN+rVV10's, and its conduction-band bottom 0.17 eV above r²SCAN+rVV10's, whose gap is 1.02 eV with the supercell's settings. Unless it is said below, a deep level stays put while those edges move, so its depth changes by that edge's shift.", "With r²SCAN+rVV10, VASP also relaxed the states that are stable or nearly so in a larger supercell, of 114 atoms whose images lie 13.8 Å apart, and corrected them likewise. That changed their energies by +0.01 eV at 0, +0.06 eV at −1 and −0.03 eV at −2. In that cell they and the perfect crystal were last relaxed with four k-points in place of one, which by itself changed their energies by up to 0.01 eV, except that a state with a trapped or a widely spread carrier kept one, and takes that change from a state without it. The results include those changes, while the structures and the relaxation that follows a capture are the first cell's. Any other charge takes the change of the nearest one that was repeated. Counting from the valence-band top, the first cell alone gave (0/−1) at 1.00 eV.", "At a charge of 0, it has 6 S at 2.32 Å, where Mo had 6 S at 2.40 Å. At a charge of −1, with one unpaired electron and 63% of the atoms' spin on one Cr, it has 6 S at 2.30 to 2.35 Å, where Mo had 6 S at 2.40 Å.", "The atoms then move, by 1.4 amu^½ Å in mass-weighted distance, and give 0.15 eV to phonons, so the emission peaks at 0.90 eV. By the forces that set off that motion, the phonons' mean energy is 31 meV, and so the Huang–Rhys factor is 4.8. That makes the band 0.16 eV wide at half its height in the cold, and 0.22 eV at 300 K. The two states' parabolas cross 1.4 eV up, which is the classical barrier to capture without light. Any error in HSE06's gap passes into these energies. Stiff modes rule the phonons' mean energy, so the Huang–Rhys factor is a lower bound. This isn't the light of a transition within Cr's own d or f shells, which wasn't calculated. In our tests of an earlier version of this method in GaN, emission peaks were 0.15 to 0.9 eV too low, or 4 to 26% of its gap.", "Each layer's mean position in its plane was held, since in a supercell one defect can make whole layers slide, as it couldn't in a large crystal. Where Cr has a partly filled d or f shell, its levels are less sure, since r²SCAN misplaces such a shell.", "At a charge of −2, where it isn't stable, the last carriers may be the band's own, which only so small a cell holds near the defect.", "The chemical potentials rest on energies at 0 K in r²SCAN+rVV10, by our DFT code, of the elements, the host and any competing phases, each relaxed within its symmetry and searched for lower magnetic states in small cells. Those phases were picked from lists of known and predicted crystals by earlier calculations and learned potentials' estimates, so one may have been missed. Unmeasured cells that seem to be only the host with a little of the guest weren't counted."], "on HSE06": ["Our DFT code then relaxed the perfect cell and three of the defect's structures in HSE06, on the same lattice but without dispersion forces. The perfect cell's atoms moved by up to 0.02 Å, which gained 0.14 eV, and the defect's structures were given the same moves beforehand. The valence-band top and the gap of 1.35 eV are HSE06's by our DFT code for the crystal's own cell, whose atoms were relaxed likewise, but on a k-mesh and with its symmetry kept. That narrowed the gap by 0.13 eV.", "At each structure's end our DFT code searched for a lower electronic state, with the net spin free. The atoms were held in that search, so it can miss a state that is lower only once they have moved. At a charge of 0 the state that counts is that search's, with opposed moments and no net spin, and lies 0.31 eV below the state with no net spin from which the search began, which is part of its gain on relaxing.", "With r²SCAN+rVV10, VASP also relaxed the states that are stable or nearly so in a larger supercell, of 114 atoms whose images lie 13.8 Å apart, and corrected them likewise. That changed their energies by +0.01 eV at 0, +0.06 eV at −1 and −0.03 eV at −2. In that cell they and the perfect crystal were last relaxed with four k-points in place of one, which by itself changed their energies by up to 0.01 eV, except that a state with a trapped or a widely spread carrier kept one, and takes that change from a state without it. HSE06 wasn't run in that cell, and its energies at those charges are given the same changes. Any other charge takes the change of the nearest one that was repeated.", "As the Fermi level rises through the gap, the defect's charge goes from 0 to −1, then −2. (0/−1) lies 0.76 eV above the valence-band top and 0.59 eV below the conduction-band bottom. (−1/−2) lies 1.19 eV above the valence-band top and 0.16 eV below the conduction-band bottom. No positive state was found to be stable in the gap.", "At a charge of 0, it has 6 S at 2.32 Å, where Mo had 6 S at 2.39 Å. At a charge of −1, with one unpaired electron and 60% of the atoms' spin on one Cr, it has 6 S at 2.30 to 2.34 Å, where Mo had 6 S at 2.39 Å. At a charge of −2, with two unpaired electrons and 68% of the atoms' spin on one Cr, it has 6 S at 2.32 to 2.35 Å, where Mo had 6 S at 2.39 Å.", "The defect's own relaxation in HSE06 gained 0.32 eV at 0, 0.02 eV at −1 and 0.04 eV at −2.", "At a charge of −1 the defect can capture a hole from the valence-band top, which frees 0.76 eV. The atoms then move, by 1.6 amu^½ Å in mass-weighted distance, and give 0.15 eV to phonons, so the emission peaks at 0.61 eV. By the forces that set off that motion, the phonons' mean energy is 28 meV, and so the Huang–Rhys factor is 5.3. That makes the band 0.15 eV wide at half its height in the cold, and 0.21 eV at 300 K. The two states' parabolas cross 0.64 eV up, which is the classical barrier to capture without light. Any error in HSE06's gap passes into these energies. Stiff modes rule the phonons' mean energy, so the Huang–Rhys factor is a lower bound. This isn't the light of a transition within Cr's own d or f shells, which wasn't calculated. This hybrid's light, as it's calculated here, wasn't checked against measurement.", "Each layer's mean position in its plane was held, since in a supercell one defect can make whole layers slide, as it couldn't in a large crystal. Where Cr has a partly filled d or f shell, its levels are less sure, since its starting structures and spins come from semilocal functionals, and a hybrid too can misplace such a shell. That near the conduction-band bottom, and at so high a charge, (−1/−2) may not lie in the gap at all, given the error of the correction for the cell's size."], "on DD-RSH-CAM": ["Our DFT code then relaxed the perfect cell and three of the defect's structures in DD-RSH-CAM, on the same lattice but without dispersion forces. The perfect cell's atoms moved by up to 0.02 Å, which gained 0.14 eV, and the defect's structures were given the same moves beforehand. The valence-band top and the gap of 1.38 eV are DD-RSH-CAM's by our DFT code for the crystal's own cell, whose atoms were relaxed likewise, but on a k-mesh and with its symmetry kept. That narrowed the gap by 0.11 eV. DD-RSH-CAM's share of exact exchange falls from 100% at short range to 8% at long range, which is the inverse of the crystal's electronic permittivity, and is half way between at 0.3 Å. Where a band edge is made of d levels whose shell isn't full, DD-RSH-CAM's gap can be far too wide: by 1 to 3 eV in the monoxides from MnO to NiO (Liu et al., 2020, J. Phys.: Condens. Matter 32, 015502). In our tests it is 0.7 eV too wide in TiO₂, whose shell is empty, and in LiCoO₂, whose cobalt has no moment, it is 6.5 eV where HSE06 gives 4.2.", "At each structure's end our DFT code searched for a lower electronic state, with the net spin free. The atoms were held in that search, so it can miss a state that is lower only once they have moved. At a charge of 0 the state that counts is that search's, with opposed moments and no net spin, and lies 1.14 eV below the state with no net spin from which the search began, which is part of its gain on relaxing.", "With r²SCAN+rVV10, VASP also relaxed the states that are stable or nearly so in a larger supercell, of 114 atoms whose images lie 13.8 Å apart, and corrected them likewise. That changed their energies by +0.01 eV at 0, +0.06 eV at −1 and −0.03 eV at −2. In that cell they and the perfect crystal were last relaxed with four k-points in place of one, which by itself changed their energies by up to 0.01 eV, except that a state with a trapped or a widely spread carrier kept one, and takes that change from a state without it. DD-RSH-CAM wasn't run in that cell, and its energies at those charges are given the same changes. Any other charge takes the change of the nearest one that was repeated.", "As the Fermi level rises through the gap, the defect's charge goes from 0 to −1, then −2. (0/−1) lies 0.69 eV above the valence-band top and 0.68 eV below the conduction-band bottom. (−1/−2) lies 1.07 eV above the valence-band top and 0.31 eV below the conduction-band bottom. No positive state was found to be stable in the gap.", "That puts (0/−1) 0.42 eV below HSE06's conduction-band bottom.", "At a charge of 0, it has 6 S at 2.36 Å, where Mo had 6 S at 2.39 Å. At a charge of −1, with one unpaired electron and 58% of the atoms' spin on one Cr, it has 6 S at 2.36 Å, where Mo had 6 S at 2.39 Å. At a charge of −2, with two unpaired electrons and 62% of the atoms' spin on one Cr, it has 6 S at 2.34 to 2.37 Å, where Mo had 6 S at 2.39 Å.", "The defect's own relaxation in DD-RSH-CAM gained 1.15 eV at 0, 0.09 eV at −1 and 0.10 eV at −2.", "At a charge of −1 the defect can capture a hole from the valence-band top, which frees 0.69 eV. The atoms then move, by 1.5 amu^½ Å in mass-weighted distance, and give 0.12 eV to phonons, so the emission peaks at 0.58 eV. By the forces that set off that motion, the phonons' mean energy is 27 meV, and so the Huang–Rhys factor is 4.4. That makes the band 0.13 eV wide at half its height in the cold, and 0.19 eV at 300 K. The two states' parabolas cross 0.70 eV up, which is the classical barrier to capture without light. Any error in DD-RSH-CAM's gap passes into these energies. Stiff modes rule the phonons' mean energy, so the Huang–Rhys factor is a lower bound. This isn't the light of a transition within Cr's own d or f shells, which wasn't calculated. This hybrid's light, as it's calculated here, wasn't checked against measurement.", "Each layer's mean position in its plane was held, since in a supercell one defect can make whole layers slide, as it couldn't in a large crystal. Where Cr has a partly filled d or f shell, its levels are less sure, since its starting structures and spins come from semilocal functionals, and a hybrid too can misplace such a shell."]}, "run_times": ["HSE06 single point, with a search for lower states, in our DFT code, 2 runs (54 atoms): 13 s each on one H200.", "HSE06 relaxation, with a search for lower states, in our DFT code, 4 runs (54 atoms): 10 to 24 s each on one H200.", "HSE06 band edges of the host in our DFT code, 2 runs (6 atoms): 7 to 14 s each on 16 vCPUs (AMD EPYC, Intel Xeon).", "HSE06 relaxation of the host's own cell in our DFT code (6 atoms): 13 s on 8 vCPUs (AMD EPYC).", "DD-RSH-CAM single point, with a search for lower states, in our DFT code, 2 runs (54 atoms): 22 to 24 s each on one H200.", "DD-RSH-CAM relaxation, with a search for lower states, in our DFT code, 4 runs (54 atoms): 13 to 30 s each on one H200.", "DD-RSH-CAM band edges of the host in our DFT code, 2 runs (6 atoms): 8 to 22 s each on 16 vCPUs (AMD EPYC, Intel Xeon).", "DD-RSH-CAM relaxation of the host's own cell in our DFT code (6 atoms): 11 s on 8 vCPUs (AMD EPYC).", "HSE06 single point of a reference in our DFT code, 2 runs (1 to 2 atoms): 22 to 29 s each on 8 vCPUs (AMD EPYC).", "r²SCAN+rVV10 single point, with a search for lower states, in our DFT code, 3 runs (54 atoms): 67 to 188 s each on 8 vCPUs (AMD EPYC, Intel Xeon).", "r²SCAN+rVV10 single point of a reference in our DFT code, 2 runs (1 to 2 atoms): 5 to 6 s each on 8 vCPUs (AMD EPYC).", "G₀W₀ of the host in our DFT code (6 atoms): 20 s on 16 vCPUs (Intel Xeon).", "G₀W₀ of a doped supercell in our DFT code (54 atoms): 46 s on 16 vCPUs (AMD EPYC)."]}